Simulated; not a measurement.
{"formula": "NaBH4", "space_group": "P4_2/nmc", "property": "relaxed structure and ground state", "method": {"name": "BLYP", "program": "dft", "in_general": "The crystal is relaxed with density functional theory in a plane-wave PAW code, using BLYP, a GGA functional, with spin. DFT starts from a learned potential's guess (PET-MAD or PET-OMat) where that lies near the starting structure, and from the starting structure too where the guess goes far. A few collinear magnetic orders are tried wherever a moment survives, and the relaxation keeps the starting symmetry unless such an order lowers it. All this is at 0 K, for perfectly ordered crystals, without zero-point energy, spin–orbit coupling, a Hubbard U or long-range dispersion forces.", "caveats": ["At room temperature it is cubic, with its BH₄ ions oriented at random. This is the ordered tetragonal form that it takes when cold."]}, "values": {"volume_Å3_per_atom": 9.73, "density_g_per_cm3": 1.08, "formation_energy_eV_per_atom": -0.382, "band_gap_eV": 6.48, "least_direct_gap_eV": 6.52, "magnetic_order": "none"}, "structure": {"origin_choice": 2, "cell": {"a": 4.436, "c": 5.937}, "sites": [["Na", "2a", 0.75, 0.25, 0.75], ["B", "2b", 0.75, 0.25, 0.25], ["H", "8g", 0.25, 0.5246, 0.6322]], "relaxed_in": "BLYP", "starting_structure": "a calculated one from the Materials Project", "before_relaxation": {"space_group": "P4_2/nmc", "origin_choice": 2, "cell": {"a": 4.276, "c": 5.799}, "sites": [["Na", "2a", 0.75, 0.25, 0.75], ["B", "2b", 0.75, 0.25, 0.25], ["H", "8g", 0.25, 0.5168, 0.6293]]}}, "notes_on_the_results": {"notes": ["Relaxed NaBH₄: space group P4_2/nmc, 12 atoms in the primitive cell, 9.73 Å³ per atom, 1.08 g/cm³", "Neighbours: Na has 12 H (4 at 2.48 and 8 at 2.63 Å). B has 4 H at 1.22 Å. H has 1 B at 1.22 Å and 3 Na (1 at 2.48 and 2 at 2.63 Å).", "Formation energy: −0.382 eV per atom, from bcc Na (space group Im-3m), α-rhombohedral B (space group R-3m) and H₂ molecules.", "Magnetism: no moments survive from a start with parallel spins.", "Band gap (BLYP): 6.48 eV, indirect, from Γ to a point near k = (0, 0, 0.2). At their nearest, the two edges' k-points lie 0.21 Å⁻¹ apart. The least direct gap is 6.52 eV, at a point near k = (0, 0, 0.16). Here k is in the reciprocal axes of the conventional cell."]}, "run_times": {"this_calculation": ["BLYP single point (12 atoms, 96 k-points, spin-polarised): 4 s on 4 vCPUs (AMD EPYC).", "BLYP relaxation, 2 runs (12 atoms): 5 s (360 k-points, 2 steps) and 6 s (96 k-points, 8 steps) on 4 vCPUs (AMD EPYC).", "BLYP single point with band energies, 2 runs (12 atoms, 72 k-points): 4 s (bands at 10 k-points) and 5 s (bands at 78 k-points) on 4 vCPUs (AMD EPYC).", "Together these used 96 vCPU-seconds."]}}